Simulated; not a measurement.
{"formula": "Ca5Sb2Te2", "space_group": "Cmce", "property": "band gap", "method": {"name": "HSE06, without phonons or spin–orbit coupling, but for the values that name the coupling", "program": "dft", "known_error": "In our tests on 150 semiconductors to which it gave 1 to 4 eV, HSE06 missed the measured gap by 0.3 eV on average, and was up to about 1 eV too narrow in ionic ones."}, "notes": ["The change that spin–orbit coupling makes to the gap is from HSE06 made self-consistent with it.", "In our tests on 16 gaps under 4 eV, HSE06 with the coupling was 0.2 eV narrower than measured on average, and it can be 1 eV narrower in an ionic crystal."], "structure": {"cell": {"a": 15.425, "b": 8.492, "c": 8.535}, "sites": [["Ca", "4a", 0, 0, 0], ["Ca", "16g", 0.128, 0.1533, 0.3506], ["Sb", "8f", 0, 0.1542, 0.6547], ["Te", "8d", 0.2039, 0, 0]], "relaxed_in": "r²SCAN+rVV10", "starting_structure": "a calculated one from the Alexandria database"}, "values": {"band_gap_eV": 1.25, "gap_type": "direct", "valence_top_at": "Γ", "conduction_bottom_at": "Γ", "least_direct_gap_eV": 1.25, "band_gap_with_spin_orbit_eV": 1.06, "least_direct_gap_with_spin_orbit_eV": 1.06}, "ground_state": {"method": "r²SCAN+rVV10", "program": "dft", "energy_above_hull_meV_per_atom": 33, "band_gap_eV": 0.99, "band_gap_with_spin_orbit_eV": 0.83, "magnetic_order": "none"}, "run_times": {"this_property": ["HSE06 single point with band energies (18 atoms, 36 k-points, bands at 4 k-points): 33 s on 32 vCPUs (AMD EPYC).", "HSE06 single point (18 atoms, 8 k-points): 16 s on 16 vCPUs (AMD EPYC).", "HSE06+SOC single point (18 atoms, 8 k-points): 73 s on 16 vCPUs (AMD EPYC).", "Together these used 41 vCPU-minutes."]}}